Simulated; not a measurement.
{"formula": "SrSb5", "space_group": "C2/m", "property": "Bader charges", "method": {"name": "r²SCAN+rVV10, with Bader's analysis of the density", "program": "our DFT code", "known_error": "In our tests on over 100 crystals, our DFT code's and VASP's mean charges of an element differed by 0.01 e in the median, and by about 0.3 e at most, in perchlorates, where our DFT code's match a calculation with all the electrons."}, "notes": ["Sites are numbered by element in the order of the structure's list, and are given only where an element's atoms differ by 0.05 e or more.", "A Bader charge is not an oxidation state: in a salt it's usually smaller, and in an alloy it also counts how the atoms share the space.", "Our own script averages the atoms' charges, and gives any maximum of the density on a bond between two like atoms of a non-metal or metalloid to those atoms.", "Electrons between the atoms, as in an electride, count as an atom's unless the density has a maximum there.", "The values leave out spin–orbit coupling."], "values": {"mean_charges_e": {"Sr": 1.4, "Sb": -0.28}, "charges_of_unlike_sites_e": {"Sb1": -0.47, "Sb2": -0.26, "Sb3": -0.21}, "mean_basin_volumes_Å3": {"Sr": 20.5, "Sb": 32.2}}, "structure": {"cell": {"a": 13.54, "b": 4.43, "c": 6.599, "beta": 113.61}, "sites": [["Sr", "2a", 0, 0, 0], ["Sb", "2c", 0, 0, 0.5], ["Sb", "4i", 0.3271, 0, 0.1061], ["Sb", "4i", 0.337, 0, 0.5477]], "relaxed_in": "r²SCAN+rVV10", "starting_structure": "a calculated one from the Alexandria database"}, "ground_state": {"method": "r²SCAN+rVV10", "program": "our DFT code", "energy_above_hull_meV_per_atom": 101, "magnetic_order": "none"}, "run_times": {"this_property": ["Our DFT code, r²SCAN+rVV10 single point with Bader charges (6 atoms, 480 k-points): 12 s on 16 vCPUs (Intel Xeon)."]}}